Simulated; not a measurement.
{"formula": "CsNO3", "space_group": "P3_1", "property": "an error bar on a formation energy", "method": {"name": "BEEF-vdW's ensemble, starting from the crystal as relaxed in r²SCAN", "program": "VASP 6.6.1", "settings": {"compare": "elements"}, "run_in": "BEEF-vdW", "as_run": ["Energies in BEEF-vdW, by VASP. Each spread is one standard deviation over its ensemble of functionals, with the structures and densities held.", "The crystal was relaxed again in BEEF-vdW, and its volume grew by 12.8%."], "by_quantity": ["formation energy: BEEF-vdW, with its ensemble's spread"], "in_general": "The crystal, its elements and competing phases are relaxed in BEEF-vdW, which has an ensemble of variants (Wellendorff et al., 2012). All variants are GGAs with the same dispersion, so their spread misses shared errors. Of our 124 nonmagnetic compounds, 65% had a measured enthalpy within one spread. BEEF-vdW's formation enthalpies averaged 0.18 eV per atom too shallow for insulators, 0.12 for carbides, nitrides and borides, and about right for intermetallics. VASP gives the energies, their parts, forces and stresses, and ASE makes the ensemble's members from the parts. Our own scripts step the structures to their minima, take differences between phases, and work out the members' spread and shares."}, "notes": ["Energies in BEEF-vdW, by VASP. Each spread is one standard deviation over its ensemble of functionals, with the structures and densities held.", "It wasn't set against any competing phase."], "caution": "Some of these results are doubtful; see the notes after them.", "values": {"formation_energy_in_BEEF-vdW_in_eV_per_atom": "-1.018 (relaxed again to a volume 13% larger than its ground state's)", "spread_of_the_formation_energy_over_BEEF-vdW's_ensemble_in_eV_per_atom": "0.112 (relaxed again to a volume 13% larger than its ground state's)"}, "structure": {"cell": {"a": 10.881, "c": 7.709}, "sites": [["Cs", "3a", 0.0988, 0.2208, 0], ["Cs", "3a", 0.1099, 0.5548, 0.3496], ["Cs", "3a", 0.4455, 0.2296, 0.3709], ["N", "3a", 0.0963, 0.8981, 0.1346], ["N", "3a", 0.1358, 0.5978, 0.8249], ["N", "3a", 0.4673, 0.2269, 0.9029], ["O", "3a", 0.0132, 0.2347, 0.4285], ["O", "3a", 0.0687, 0.8173, 0.2617], ["O", "3a", 0.0761, 0.4678, 0.7979], ["O", "3a", 0.1018, 0.6475, 0.9511], ["O", "3a", 0.1099, 0.1059, 0.3773], ["O", "3a", 0.2326, 0.6825, 0.7237], ["O", "3a", 0.4221, 0.3088, 0.9417], ["O", "3a", 0.4228, 0.1488, 0.7724], ["O", "3a", 0.5601, 0.2232, -0.0025]], "relaxed_in": "r²SCAN", "starting_structure": "a calculated one from the Materials Project"}, "notes_on_the_results": {"notes": ["The crystal was relaxed again in BEEF-vdW, and its volume grew by 12.8%.", "Formation energy: −1.018 eV per atom, with a spread of 0.112, from bcc Cs (space group Im-3m), N₂ molecules and O₂ molecules.", "In BEEF-vdW the crystal relaxed again to a volume 13% larger than its ground state's. So a difference from a value for the ground state's structure may be partly the structure's."], "on_the_method": {"uncertainty_of_the_calculation": {"formation energy": "0.11 eV per atom"}}}, "run_times": {"this_calculation": ["VASP, BEEF-vdW single point, 2 runs (45 atoms): 84 s (9 k-points, light settings) and 8.4 min (36 k-points) on 32 vCPUs.", "The learned potential PET-OMat, finite-difference Hessian to precondition DFT's relaxation (45 atoms): 15 s on 4 vCPUs (AMD EPYC).", "VASP, BEEF-vdW relaxation (45 atoms, 9 k-points, 9 steps): 18 min on 32 vCPUs (Intel Xeon).", "VASP, BEEF-vdW single point with its error ensemble (45 atoms, 36 k-points): 8.7 min on 32 vCPUs (AMD EPYC).", "VASP, BEEF-vdW single point with its error ensemble, 3 runs: from 15 s (1 atom, 10×10×10 k-mesh) to 4.4 min (2 atoms, 1 k-point, spin-polarised) on 16 vCPUs, summing to 7.7 min.", "Together these used 21 vCPU-hours."]}}